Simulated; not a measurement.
{"formula": "Zr3Ti", "space_group": "Pmmn", "property": "orbital make-up of the electronic states", "method": {"name": "r²SCAN, with Löwdin's projections of the states", "program": "our DFT code", "known_error": "In our tests on 61 crystals, our DFT code and VASP agreed within 0.05 eV on a centre and 1 point on a share nine times in ten, but another choice of orbitals often changes a share by 10 to 60% of itself, and typically moves a centre by 0.1 eV, or by 0.3 for an early metal's d and 0.7 for a metal's p."}, "notes": ["Our DFT code projects the states on free atoms' orbitals, made orthogonal by Löwdin's method, and our own script averages over energy, so counts and shares are approximate.", "A shell's centre is the mean energy of the middle 80% of its filled states, over all its element's atoms, and its marks are the means around their 10% and 90% points. Its count includes its share of the bonds, so a formally empty shell has one too.", "Energies are from the Fermi level, and states are counted down to −17 eV. A shell may have gaps between its marks, so its centre is a mean and needn't be a level. Weight in a distant band can pull a mark far out, and the centre too.", "Densities of states are of both spins, and are converged to about 5%, except beside narrow peaks and in dips. Those at the Fermi level are averaged over about 0.1 eV, so beside a steep edge they take in its tail.", "The rest of the states lies in shells that aren't named, such as most elements' outer s, or in no orbital, as between the atoms. Most metals' empty p shells aren't projected on, so their neighbours' counts and shares take in part of that weight."], "values": {"filled_shells": {"Zr 4d": {"electrons_per_atom": 3.2, "centre_eV": -1.59, "lower_mark_eV": -2.9, "upper_mark_eV": -0.5}, "Ti 3d": {"electrons_per_atom": 2.8, "centre_eV": -1.27, "lower_mark_eV": -2.5, "upper_mark_eV": -0.3}}, "states_at_the_fermi_level_per_eV_per_atom": 0.86, "mean_states_per_eV_per_atom_in_ranges_from_the_fermi_level": {"−1.5 to 0 eV": 1.18, "−0.3 to 0 eV": 0.72, "0 to 0.3 eV": 1.35, "0 to 1.5 eV": 1.73}, "shares_at_the_fermi_level_percent": {"Zr 4d": 58, "Ti 3d": 32, "the rest": 10}, "states_at_the_fermi_level_per_eV_per_atom_of_its_element": {"Zr 4d": 0.66, "Ti 3d": 1.09}}, "structure": {"origin_choice": 2, "cell": {"a": 5.022, "b": 6.343, "c": 5.507}, "sites": [["Zr", "2a", 0.25, 0.25, 0.1508], ["Zr", "4e", 0.25, 0.0024, 0.6701], ["Ti", "2b", 0.25, 0.75, 0.1739]], "relaxed_in": "r²SCAN", "starting_structure": "a calculated one from the Open Quantum Materials Database"}, "ground_state": {"method": "r²SCAN", "program": "our DFT code", "energy_above_hull_meV_per_atom": 44, "magnetic_order": "none"}, "notes_on_the_results": {"notes": ["Within 1.5 eV of the Fermi level the density of states, per eV and atom and averaged over about 0.1 eV, is highest (2.02) at +1.05 eV. Within 1.5 eV of the Fermi level it is lowest (0.66) at −0.35 eV."]}, "run_times": {"this_property": ["Our DFT code, r²SCAN single point with density of states (8 atoms, 294 k-points, 1,716-point k-mesh for the density of states): 21 s on 16 vCPUs (AMD EPYC)."]}}